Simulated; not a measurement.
{"material": "amorphous Hf₈₄Al₁₀La₆ oxide", "family": "amorphous high-κ oxides", "design": {"base": "Hf", "second": "La", "second_percent": 6, "third": "Al", "third_percent": 10, "fourth": null, "fourth_percent": 0, "nitrogen": 0}, "nominal_atomic_percent": {"Al": 3.42, "Hf": 28.77, "La": 2.05, "O": 65.75}, "method": "One cell of this glass, which learned potentials quenched from the melt and DFT then relaxed. One cell's values scatter about the glass's. Springs kept the hot anions from pairing. So fast a quench leaves more disorder than a real glass has, and the composition may really crystallise or unmix. VASP then calculated the cells in r²SCAN+rVV10 at one k-point, without spin. A cell counts as relaxed if no force is over 0.15 eV/Å. A learned potential proposes how the ions follow a strain or a field, and directions in which it slides are pinned. That can leave one cell's modulus a fifth too high. The moduli are Voigt's averages, an upper bound. Neighbours are counted within 1.32 times the cation's usual distance to its three nearest anions, and their means are over the cations. The mean bond length averages each kind of bond's median. The formation energy is from the elements' crystals and molecules, whose runs had their own cutoff and k-meshes, with no correction. The electrons' responses are plain r²SCAN's. The spectrum is of independent electrons on a finer mesh, with the empty bands raised by HSE06's shift. Tauc's line is fitted where α is 30,000 to 200,000 per cm, and no gap is given where it ends well below the cells' lowest transitions. The index is at 633 nm, from ε∞ in a finite field, with that spectrum's dispersion.", "check_against_measurements": {"summary": "Against measurements on dense films and bulk glasses of oxides and oxynitrides, this method's mean error, and its root-mean-square error in a change, were: density 1% low and 5% (45 cases); Young's modulus 18% low and 21% (29 cases); index 1% high and 3% (34 cases); dielectric constant κ 3% low and 37% (76 cases); Tauc gap 13% low and 23% (31 cases, and 1 with no value). Over amorphous materials of all sorts, they were 1% high and 2% for 50 bond lengths, and 1% high and 13% for 53 coordination numbers. No formation energy or thermal conductivity was compared.", "properties": {"density": {"bar": "met", "least_change_taken_as_resolved": "12%"}, "Young's modulus": {"bar": "missed, with an error in a change of 21% (23% among films), against a bar of 11% and 64% for predicting no change", "least_change_taken_as_resolved": "26%"}, "refractive index": {"bar": "missed, with an error in a change of 4.1% among films, against a bar of 3.5% and 19% for predicting no change", "least_change_taken_as_resolved": "7%"}, "dielectric constant κ": {"bar": "missed, with an error in a change of 37% (45% among films), against a bar of 15% and 90% for predicting no change", "least_change_taken_as_resolved": "57%"}, "Tauc gap": {"bar": "missed, with an error in a change of 23%, against a bar of 9% and 39% for predicting no change", "least_change_taken_as_resolved": "26%"}, "mean bond length": {"bar": "missed, with an error in a change of 2.7% among films, against a bar of 2% and 22% for predicting no change", "least_change_taken_as_resolved": "4%"}, "mean coordination number": {"bar": "missed, with an error in a change of 13% (15% among films), against a bar of 10% and 69% for predicting no change", "least_change_taken_as_resolved": "17%"}}}, "atoms_in_the_cell": {"Al": 4, "Hf": 29, "La": 2, "O": 67}, "density_g_per_cm3": 8.529, "youngs_modulus_gpa": 108.468, "mean_coordination": 6.114, "mean_bond_length_angstrom": 2.105, "formation_energy_ev_per_atom": -3.671, "bulk_modulus_gpa": 95.101, "shear_modulus_gpa": 41.403, "failures": [], "structure_from_the_learned_potential": {"cubic_cell_side_angstrom": 10.918, "positions_angstrom": {"Al": [[1.044, 9.593, 7.631], [8.363, 6.258, 5.413], [0.379, 7.122, 5.695], [7.647, 0.354, 7.841]], "Hf": [[4.888, 4.276, 3.232], [3.956, 8.583, 1.704], [4.193, 6.785, 9.398], [1.701, 10.665, 2.617], [10.169, 3.599, 4.599], [0.089, 1.913, 10.715], [1.539, 2.149, 7.749], [2.937, 8.989, 4.959], [2.628, 4.586, 6.067], [1.497, 5.297, 10.4], [1.736, 2.991, 2.505], [3.602, 1.292, 5.077], [2.008, 6.358, 3.11], [4.795, 3.578, 0.109], [6.795, 2.193, 5.09], [5.371, 2.058, 8.222], [6.886, 4.924, 8.042], [8.973, 9.086, 6.795], [6.224, 9.652, 3.842], [9.104, 10.898, 1.314], [10.408, 4.494, 7.756], [10.593, 0.757, 5.436], [7.764, 3.528, 1.62], [9.892, 5.898, 2.237], [6.099, 0.432, 10.827], [3.098, 10.87, 10.211], [5.207, 9.668, 7.324], [9.345, 8.676, 3.57], [5.049, 6.664, 5.825]], "La": [[7.027, 7.168, 0.594], [0.374, 8.481, 10.528]], "O": [[4.545, 10.507, 0.796], [8.591, 5.262, 0.838], [0.747, 5.421, 6.01], [4.469, 7.858, 7.693], [5.147, 8.651, 5.367], [5.835, 3.712, 9.274], [2.267, 7.127, 9.964], [3.585, 3.512, 1.709], [4.39, 1.776, 10.157], [3.615, 6.577, 2.027], [6.212, 6.29, 9.403], [0.531, 4.669, 3.199], [8.651, 4.668, 8.619], [3.589, 1.857, 7.469], [1.294, 1.295, 1.368], [6.398, 2.153, 0.863], [10.139, 9.697, 5.184], [9.185, 1.986, 1.033], [0.147, 7.22, 3.921], [5.766, 0.637, 4.35], [0.304, 1.997, 3.819], [10.724, 2.848, 8.979], [1.413, 8.411, 6.354], [8.811, 1.939, 4.826], [4.859, 10.57, 9.06], [7.26, 9.495, 7.845], [5.925, 8.375, 2.325], [0.924, 3.65, 0.635], [9.085, 0.258, 6.93], [2.919, 1.447, 3.228], [0.807, 6.337, 1.209], [7.745, 8.769, 5.035], [0.06, 5.814, 9.197], [1.787, 1.385, 9.649], [8.046, 10.175, 2.95], [3.675, 10.451, 6.25], [2.218, 9.672, 0.793], [6.216, 0.701, 6.82], [1.674, 10.664, 4.661], [9.373, 7.874, 1.568], [7.588, 10.102, 0.285], [10.41, 8.984, 8.242], [9.054, 4.13, 3.035], [8.571, 6.671, 3.703], [2.164, 8.488, 3.043], [5.578, 5.835, 4.156], [4.064, 9.869, 3.403], [7.113, 1.234, 9.206], [2.879, 4.564, 3.911], [6.562, 3.214, 6.876], [4.808, 7.95, 10.833], [0.854, 0.335, 7.057], [1.795, 4.16, 7.94], [2.09, 9.641, 9.012], [4.744, 2.98, 4.903], [2.196, 2.658, 5.686], [10.734, 2.715, 6.464], [10.402, 10.823, 10.713], [6.958, 6.351, 6.499], [5.999, 4.729, 1.352], [10.637, 10.128, 2.521], [3.02, 6.849, 5.033], [3.545, 4.912, 10.125], [4.281, 5.246, 7.028], [9.625, 7.21, 6.28], [9.049, 4.702, 5.893], [6.696, 3.233, 3.357]]}}, "structure_relaxed_by_dft": {"cubic_cell_side_angstrom": 10.89, "positions_angstrom": {"Al": [[1.046, 9.57, 7.614], [8.327, 6.25, 5.387], [0.384, 7.09, 5.676], [7.632, 0.363, 7.821]], "Hf": [[4.875, 4.302, 3.216], [3.949, 8.547, 1.701], [4.178, 6.749, 9.357], [1.709, 10.634, 2.613], [10.153, 3.595, 4.585], [0.088, 1.904, 10.687], [1.513, 2.156, 7.73], [2.927, 8.959, 4.956], [2.647, 4.578, 6.061], [1.491, 5.243, 10.319], [1.737, 2.98, 2.501], [3.586, 1.294, 5.086], [1.999, 6.332, 3.089], [4.792, 3.556, 0.12], [6.77, 2.203, 5.073], [5.348, 2.063, 8.203], [6.852, 4.916, 8.011], [8.943, 9.054, 6.779], [6.209, 9.63, 3.828], [9.085, 10.859, 1.304], [10.356, 4.5, 7.726], [10.56, 0.754, 5.421], [7.746, 3.525, 1.609], [9.874, 5.876, 2.209], [6.08, 0.417, 10.798], [3.084, 10.844, 10.199], [5.196, 9.663, 7.312], [9.333, 8.654, 3.559], [5.036, 6.673, 5.84]], "La": [[7.014, 7.175, 0.578], [0.38, 8.426, 10.496]], "O": [[4.533, 10.475, 0.813], [8.573, 5.249, 0.817], [0.739, 5.379, 5.969], [4.446, 7.853, 7.67], [5.139, 8.648, 5.358], [5.807, 3.714, 9.254], [2.256, 7.078, 9.914], [3.582, 3.484, 1.715], [4.365, 1.765, 10.131], [3.643, 6.519, 2.046], [6.2, 6.288, 9.381], [0.532, 4.656, 3.181], [8.613, 4.651, 8.608], [3.569, 1.858, 7.428], [1.321, 1.281, 1.347], [6.375, 2.152, 0.854], [10.115, 9.667, 5.174], [9.165, 1.975, 1.034], [0.155, 7.208, 3.905], [5.752, 0.639, 4.34], [0.3, 1.989, 3.802], [10.702, 2.874, 8.971], [1.409, 8.381, 6.342], [8.784, 1.935, 4.808], [4.852, 10.543, 9.058], [7.236, 9.478, 7.83], [5.911, 8.343, 2.319], [0.917, 3.638, 0.635], [9.067, 0.255, 6.911], [2.903, 1.441, 3.235], [0.829, 6.311, 1.191], [7.726, 8.736, 5.022], [0.035, 5.832, 9.154], [1.771, 1.375, 9.611], [8.02, 10.148, 2.937], [3.657, 10.429, 6.243], [2.215, 9.622, 0.797], [6.198, 0.707, 6.799], [1.669, 10.625, 4.653], [9.367, 7.861, 1.536], [7.564, 10.05, 0.279], [10.386, 8.952, 8.223], [9.035, 4.122, 3.018], [8.559, 6.655, 3.678], [2.174, 8.444, 3.043], [5.586, 5.824, 4.185], [4.047, 9.845, 3.394], [7.084, 1.237, 9.181], [2.866, 4.549, 3.905], [6.538, 3.217, 6.854], [4.767, 7.932, 10.797], [0.859, 0.334, 7.041], [1.789, 4.181, 7.938], [2.105, 9.612, 8.985], [4.718, 2.994, 4.895], [2.162, 2.664, 5.673], [10.694, 2.71, 6.459], [10.382, 10.786, 10.682], [6.948, 6.369, 6.503], [5.984, 4.73, 1.347], [10.614, 10.099, 2.518], [3.018, 6.812, 5.051], [3.536, 4.888, 10.113], [4.296, 5.247, 7.064], [9.605, 7.183, 6.253], [9.006, 4.69, 5.867], [6.671, 3.234, 3.34]]}}, "run_times": ["melt and quench on the learned potential PET-MAD-S 1.6 (with VASP's single points, to correct its pressure), 6 runs (97 to 102 atoms): 3,452 to 8,901 s each on 4 vCPUs (AMD EPYC, Intel Xeon).", "r²SCAN+rVV10 relaxation in VASP, 6 runs (97 to 102 atoms): 358 to 1,126 s each on 16 vCPUs (AMD EPYC).", "r²SCAN response to a field in VASP, 4 runs (97 to 102 atoms): 2,144 to 2,527 s each on 16 vCPUs (AMD EPYC).", "r²SCAN+rVV10 force constants in VASP, 4 runs (97 to 102 atoms): 527 to 1,769 s each on 16 vCPUs (AMD EPYC).", "r²SCAN+rVV10 elastic constants in VASP, 6 runs (97 to 102 atoms): 1,004 to 2,261 s each on 16 vCPUs (AMD EPYC).", "HSE06 levels in VASP, 4 runs (97 to 102 atoms): 323 to 459 s each on 16 vCPUs (AMD EPYC).", "r²SCAN optical spectrum in VASP, 4 runs (97 to 102 atoms): 756 to 1,018 s each on 16 vCPUs (AMD EPYC)."]}